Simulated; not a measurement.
{"formula": "InCrSnF6", "space_group": "P3m1", "property": "a calculation that gave no result", "of": {"calculation": "a switching path"}, "method": {"name": "a switching path, for the crystal as relaxed in r²SCAN+U+rVV10 (U = 1 eV on Cr)", "program": "The DFT code for the ground state"}, "notes": ["The remaining notes are on the crystal's structure and ground state.", "In our tests on five chlorides and bromides, the gap in r²SCAN with a U was up to 1.5 eV too narrow. We have tested no fluoride, whose gap may be several eV too narrow.", "r²SCAN+U+rVV10 can choose the wrong magnetic order, or give one to a crystal that really has none."], "caution": "Some of these results are doubtful; see the notes after them.", "structure": {"cell": {"a": 5.739, "c": 4.878}, "sites": [["In", "1a", 0, 0, 0], ["Cr", "1b", "1/3", "2/3", 0.4353], ["Sn", "1c", "2/3", "1/3", 0.5207], ["F", "3d", 0.1749, 0.8251, 0.6472], ["F", "3d", 0.5016, 0.4984, 0.2263]], "relaxed_in": "r²SCAN+U+rVV10 (U = 1 eV on Cr)", "starting_structure": "a calculated one from the Alexandria database"}, "ground_state": {"method": "r²SCAN+U+rVV10", "program": "dft", "energy_above_hull_meV_per_atom": 69, "magnetic_order": "ferromagnetic", "kind_of_order_is_decided_in_this_method": false}, "notes_on_the_results": {"notes": ["Those differ slightly, which adds to the error of any difference between the runs, and can by itself fail a check.", "The polarisation would be the change from a reference, a non-polar structure halfway to the reversed crystal, and each near one that DFT was given couldn't be relaxed, or changed too far as it relaxed. The search went on to far references, which take a large shear, or a shift of over 1.2 Å for some atom or 0.56 Å as a root mean square. Their paths' values are printed only for comparison, since a real crystal may well not switch by so long a route. A far one, in space group P-6, lies 282 meV per atom above the crystal. Its unrelaxed path's barrier is 282 meV per atom, and it carries 6.4 μC/cm². Of two far references that were found, DFT was given only the one that a learned potential, PET-OMat, chose after relaxing each itself. No value here is the potential's.", "The remaining notes are on the crystal's structure and ground state.", "The crystal's relaxation began in space group P3 with 9 atoms in the primitive cell, and ended within 0.03 Å of the higher symmetry of space group P3m1.", "The magnetic order is undecided, since the lowest states are too close to rank with confidence.", "The gap depends on the order: in r²SCAN+U+rVV10 and on the same k-points, another state, with opposed spins and no net moment, has a gap that is 0.14 eV wider."]}, "run_times": {"this_calculation": ["r²SCAN+U+rVV10 relaxation (9 atoms, 80 k-points, spin-polarised, 16 steps): 5.8 min on 4 vCPUs (Intel Xeon).", "r²SCAN+U+rVV10 relaxation, 2 runs (9 atoms, spin-polarised): 1.9 min (396 k-points, 8 steps) and 2.0 min (896 k-points, 6 steps) on 16 vCPUs (Intel Xeon).", "The learned potential PET-OMat, screening of polarisation-switching paths (9 atoms, 2 paths): 11 s on 4 vCPUs (AMD EPYC).", "r²SCAN+U+rVV10 relaxation, 2 runs (9 atoms, spin-polarised): 12 s (7×7×7 k-mesh, 2 steps) and 27 s (80 k-points, 9 steps) on 16 vCPUs (Intel Xeon).", "r²SCAN+U+rVV10 relaxation (9 atoms, 4×4×4 k-mesh, spin-polarised, 2 steps): 17 s on 4 vCPUs (Intel Xeon).", "r²SCAN+U+rVV10 single point with band energies, 2 runs (9 atoms, 7×7×7 k-mesh, spin-polarised): 13 s (bands at 75 k-points) and 15 s (bands at 28 k-points) on 16 vCPUs (Intel Xeon).", "r²SCAN+U+rVV10 single point with Berry-phase polarisation, 2 runs (9 atoms, 252 k-points, spin-polarised): 18 to 19 s each on 4 vCPUs (Intel Xeon).", "r²SCAN+U+rVV10 single point with Berry-phase polarisation, 8 runs (9 atoms, 252 k-points, spin-polarised): 12 to 23 s each on 16 vCPUs (Intel Xeon), summing to 2.1 min.", "Together these used 2.4 vCPU-hours."]}}